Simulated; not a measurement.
{"formula": "LiZn(CO3)(OH)", "space_group": "Pmn2_1", "property": "lattice thermal conductivity", "of": {"temperature_K": 300}, "method": {"name": "the phonons' Boltzmann equation with three-phonon, four-phonon and isotope scattering, and wave-like tunnelling between branches, on forces from r²SCAN", "program": "The DFT code, and phono3py 4.13, with our own scripts for the force constants, the four-phonon rates and the isotopes' scattering", "known_error": "In our test of r²SCAN near 300 K on 44 crystals that are bonded in three dimensions, it lay typically 13% above single crystals' measured values and 50% above polycrystals', and one in ten was off by a factor of 2. None of those was a metal or a magnet, or held hydrogen. Our first tests had four-phonon rates from the quartic constants alone. With this record's method, on r²SCAN's or r²SCAN+rVV10's forces from the DFT code, 68 crystals' conductivities near 300 K lay a median of 12% above their measured values, and missed them by a factor of 1.3 on average. Most of those have no molecular ion."}, "notes": ["The crystal is taken as perfectly ordered, and any mixing of its elements on one kind of site, as in a solid solution, would usually lower the conductivity, and greatly if their masses differ widely.", "The conductivity is a mean over directions, for the perfect lattice as it is at 0 K, whether or not that survives to this temperature.", "The force constants were fitted to the forces in 86 randomly displaced supercells, with Born charges found by perturbation theory with r²SCAN.", "The strongest bonds set the cubic forces' share, which says little of a loosely held atom.", "The carriers' medians are weighted by the heat that each mode carries, and that of the free path needn't be the product of the other two. These medians follow whichever modes still carry the heat, so more scattering can raise them.", "The carriers' speed along a direction is only its part that way, and the figures that name no direction are of the mean.", "Branches are counted from the lowest at each wavevector.", "The phonons' mesh has 455 wavevectors, and a listed mode's share of the heat is that of all its equivalent wavevectors together. The modes nearest Γ also stand for the longer waves that the mesh misses, so their shares, and those of the lowest frequencies, depend on the mesh.", "Tunnelling between branches is in the conductivity, and is left out of the shares of the heat and of the medians.", "Hydrogen's zero-point motion is large, and its effect on the force constants is left out. In our test, r²SCAN gave LiH 1.5 times its measured conductivity, and NaH 3 times a pressed pellet's.", "An element's sites are numbered in the order in which the structure lists them.", "Wavevectors q are in the reciprocal axes of the conventional cell.", "The remaining notes are on the crystal's structure and ground state.", "The gap in r²SCAN is typically 20 to 30% too narrow, by our tests."], "caution": "Some of these results are doubtful; see the notes after them.", "structure": {"cell": {"a": 3.305, "b": 5.292, "c": 9.531}, "sites": [["Li", "2a", 0, 0.1668, 0], ["Zn", "2a", 0, 0.4295, 0.338], ["H", "2a", 0, 0.6283, 0.029], ["C", "2a", 0, 0.9413, 0.2715], ["O", "2a", 0, 0.1485, 0.1996], ["O", "2a", 0, 0.5258, 0.9436], ["O", "2a", 0, 0.728, 0.2079], ["O", "2a", 0, 0.9549, 0.4061]], "relaxed_in": "r²SCAN", "starting_structure": "a calculated one from the Open Quantum Materials Database"}, "values": {"conductivity_W_per_m_K": 6.6, "conductivity_by_axis_W_per_m_K": {"a": 9.8, "b": 5.7, "c": 4.5}, "isotopically_pure_conductivity_W_per_m_K": 6.8, "conductivity_in_100_nm_grains_W_per_m_K": 5.0, "conductivity_by_axis_within_one_100_nm_grain_W_per_m_K": {"a": 7.5, "b": 4.4, "c": 3.0}, "frequency_below_which_heat_is_carried_in_100_nm_grains_cm-1": {"50%": 74, "90%": 175}, "percent_of_heat_by_the_lowest_three_branches_in_100_nm_grains": 52, "lattice_thermal_diffusivity_mm2_per_s": 2.8, "isochoric_heat_capacity_MJ_per_m3_K": 2.39, "heat_carriers": {"median_free_path_nm": null, "median_speed_km_per_s": 2.7, "median_lifetime_ps": null, "percent_of_heat_capacity_that_carries_half_the_heat": null}, "heat_carriers_along_the_best_direction": {"median_speed_km_per_s": 2.5, "median_lifetime_ps": null, "percent_of_heat_capacity_that_carries_half_the_heat": null}, "heat_carriers_along_the_worst_direction": {"median_speed_km_per_s": 2.0, "median_lifetime_ps": null, "percent_of_heat_capacity_that_carries_half_the_heat": null}, "frequency_below_which_heat_is_carried_cm-1": {"50%": 66, "90%": 162}, "percent_of_heat_by_frequency_cm-1": {"0 to 20": 6, "20 to 40": 15, "40 to 60": 28, "60 to 80": 17, "80 to 100": 11, "100 to 120": 7, "120 to 140": 3, "140 to 160": 3, "160 to 180": 4, "180 to 200": 3, "over 200": 4}, "percent_of_heat_by_branch": {"1": 20, "2": 20, "3": 19, "4": 13, "5": 9, "6": 2, "7 to 48": 17}, "modes_that_carry_the_most_heat": [{"branch": 3, "at": "q = (1/13, 0, 0)", "equivalent_wavevectors": 2, "frequency_cm-1": 38, "speed_km_per_s": 4.6, "lifetime_ps": null, "percent_of_heat": null}, {"branch": 3, "at": "q = (0, 1/7, 1/5)", "equivalent_wavevectors": 4, "frequency_cm-1": 37, "speed_km_per_s": 3.6, "lifetime_ps": null, "percent_of_heat": null}, {"branch": 2, "at": "q = (1/13, 0, 0)", "equivalent_wavevectors": 2, "frequency_cm-1": 13, "speed_km_per_s": 1.7, "lifetime_ps": null, "percent_of_heat": null}, {"branch": 4, "at": "q = (0, 0, 1/5)", "equivalent_wavevectors": 2, "frequency_cm-1": 45, "speed_km_per_s": 5.9, "lifetime_ps": null, "percent_of_heat": null}, {"branch": 2, "at": "q = (1/13, 1/7, 1/5)", "equivalent_wavevectors": 8, "frequency_cm-1": 40, "speed_km_per_s": 3.0, "lifetime_ps": null, "percent_of_heat": null}, {"branch": 5, "at": "q = (1/13, 1/7, 1/5)", "equivalent_wavevectors": 8, "frequency_cm-1": 74, "speed_km_per_s": 4.0, "lifetime_ps": null, "percent_of_heat": null}, {"branch": 1, "at": "q = (1/13, 1/7, 2/5)", "equivalent_wavevectors": 8, "frequency_cm-1": 44, "speed_km_per_s": 3.6, "lifetime_ps": null, "percent_of_heat": null}, {"branch": 1, "at": "q = (1/13, 1/7, 0)", "equivalent_wavevectors": 4, "frequency_cm-1": 26, "speed_km_per_s": 2.7, "lifetime_ps": null, "percent_of_heat": null}], "heat_capacity_weighted_anharmonic_linewidth_percent_of_frequency": 2.2, "cubic_forces_at_classical_thermal_displacements_percent_of_harmonic": 15, "four_phonon_percent_of_heat_carrying_phonons_scattering": 15, "tunnelling_percent_of_conductivity": 3}, "ground_state": {"method": "r²SCAN", "program": "dft", "energy_above_hull_meV_per_atom": 0, "magnetic_order": "none"}, "notes_on_the_results": {"notes": ["The isotopes' scattering is by Tamura's formula, with each atom's density of modes from our own sum over 20,833 wavevectors, in place of phono3py's widths.", "The four-phonon rates are our own sum of the golden rule. Beside the quartic constants, their amplitude has the cubic ones in second order, which cancel much of the quartic term where stiff bonds swing.", "Resonances, which the three-phonon rates already count, are subtracted from the four-phonon ones, and a rate that then falls below zero is set to zero.", "The mean conductivity may not be converged, since in the relaxation-time approximation it changes by 11% between a coarser mesh of phonons and this one.", "In a piezoelectric crystal single modes' lifetimes are sensitive to the dynamical quadrupoles, which are left out. So the listed modes have no lifetimes or shares of the heat, and only the speed is given for the carriers.", "The conductivity would be 20% higher without four-phonon scattering, and 4% lower in the relaxation-time approximation.", "Our own correction for the longest sound waves, which phono3py's mesh samples poorly, gives 10% of the conductivity.", "The grains' walls are taken to scatter every phonon. The conductivity in grains includes 0.19 W/(m K) of tunnelling, which was calculated again with the walls' scattering added to the modes' widths. The values by axis within one grain include tunnelling.", "By the fitted force constants, the lowest optical mode at Γ is 35 cm⁻¹, moving the atoms mostly along a, with 56% of its kinetic energy on Zn and 33% on O (14% on O4 and 13% on O2); and the lowest mode of the waves that double the cell, at q = (0, 0, 1/2), is 25 cm⁻¹, moving the atoms mostly along a, with 49% of its kinetic energy on Zn and 39% on O (12% on O4 and 12% on O2). Under 40 cm⁻¹ the fit can be off by tens of cm⁻¹, and can hide a weak instability. A mode can be low because its atoms are heavy, so these shares needn't show which atom is held most loosely.", "In its harmonic spectrum, by frozen waves, a mode at Γ or on the zone's boundary is too soft, beside the calculation's noise, to be sure of its frequency or that it's real."]}, "run_times": {"this_property": ["Drawing of randomly displaced supercells: 3 s on 4 vCPUs (AMD EPYC).", "r²SCAN single point, 16 runs (48 atoms): from 12 s to 17 s (both of those: 2×2×2 k-mesh) on 4 vCPUs (AMD EPYC), summing to 4.2 min.", "r²SCAN single point, 74 runs: from 5 s (80 atoms, 4 k-points) to 17 s (80 atoms, 12 k-points) on 16 vCPUs (AMD EPYC), summing to 11 min.", "r²SCAN DFPT permittivity and Born charges with their ground state (16 atoms, 60 k-points, further k-points of its own for the field's response): 11 s on 16 vCPUs (AMD EPYC).", "phono3py and our own script, phonon Boltzmann transport with three-phonon scattering and randomly sampled four-phonon processes, after a fit of force constants to given forces (16 atoms, 455 three-phonon q-points): 46 min on 16 vCPUs (AMD EPYC).", "Together these used 16 vCPU-hours."]}}